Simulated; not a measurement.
{"formula": "Y3Cu", "space_group": "Cmcm", "property": "altermagnetism and spin splitting", "method": {"name": "r²SCAN", "program": "dft", "known_error": "Its classing of a given order agreed with a second analysis for all 137 antiferromagnets in our tests, so it is as sure as the calculated order and structure."}, "notes": ["The remaining notes are on the crystal's structure and ground state.", "r²SCAN can give a metal moments that are too large, or that the real one lacks, and can choose the wrong order."], "structure": {"cell": {"a": 3.679, "b": 12.304, "c": 9.798}, "sites": [["Y", "4c", 0, 0.0769, 0.25], ["Y", "8f", 0, 0.3637, 0.0677], ["Cu", "4c", 0, 0.7589, 0.25]], "relaxed_in": "r²SCAN", "starting_structure": "a calculated one from the Alexandria database"}, "values": {"is_altermagnet": false, "largest_spin_moment_within_a_sphere_μB": 0.23}, "ground_state": {"method": "r²SCAN", "program": "dft", "energy_above_hull_meV_per_atom": 32, "magnetic_order": "antiferromagnetic"}, "notes_on_the_results": {"notes": ["In the calculated order, spins are parallel out to 5.25 Å, and opposed in half of the Y1–Y1 pairs at 6.42 Å and in all at 6.75 Å. An element's sites are numbered as they come in the structure. The real crystal's pattern can be another.", "It isn't an altermagnet, since a translation takes one spin's atoms to the other's, which makes the two spins' bands the same at every k-point. None of the orders that were searched is one.", "The remaining notes are on the crystal's structure and ground state.", "Another structure of this formula, one from Alexandria in space group Pnma, lies 20 meV per atom below the crystal."]}}